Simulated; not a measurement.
{"formula": "Ba4SeS3", "space_group": "P2/m", "property": "electric field gradients and quadrupole couplings", "method": {"name": "r²SCAN+rVV10", "program": "dft", "known_error": "In our tests on 74 crystals, 83 quadrupole couplings of various elements lay typically 10% from the measured ones, and within 25% four times in five, though small ones can be far off."}, "notes": ["The gradients are for atoms at rest. Vzz is the tensor's principal value of largest size. A coupling is the size of eQVzz/h, for the isotope's tabulated quadrupole moment Q (Stone, IAEA, INDC(NDS)-0833, 2021). A site's number counts its element's sites in the structure's order.", "The remaining notes are on the crystal's structure and ground state.", "The gap in r²SCAN+rVV10 is typically 20 to 30% too narrow, by our tests."], "caution": "The crystal's structure or ground state is in some doubt; see the notes after the results.", "values": {"sites": {"Ba1": {"Vzz_1e21_V_per_m2": -7.6, "asymmetry": 0.22, "isotope": "137Ba", "quadrupole_coupling_size_MHz": 43.4, "highest_NQR_line_MHz": 21.8}, "Ba2": {"Vzz_1e21_V_per_m2": -7.76, "asymmetry": 0.18, "isotope": "137Ba", "quadrupole_coupling_size_MHz": 44.3, "highest_NQR_line_MHz": 22.3}, "Se": {"Vzz_1e21_V_per_m2": -1.64, "asymmetry": 0.32}, "S1": {"Vzz_1e21_V_per_m2": -1.03, "asymmetry": 0.58, "Vzz_axis": "at 50° to its shortest bond (to Ba)", "isotope": "33S", "quadrupole_coupling_size_MHz": 1.73, "highest_NQR_line_MHz": 0.915}, "S2": {"Vzz_1e21_V_per_m2": -0.53, "asymmetry": 0.24, "Vzz_axis": "at 46° to its shortest bond (to Ba)", "isotope": "33S", "quadrupole_coupling_size_MHz": 0.887, "highest_NQR_line_MHz": 0.448}, "S3": {"Vzz_1e21_V_per_m2": -0.81, "asymmetry": 0.58, "Vzz_axis": "at 41° to its shortest bond (to Ba)", "isotope": "33S", "quadrupole_coupling_size_MHz": 1.36, "highest_NQR_line_MHz": 0.717}}}, "structure": {"cell": {"a": 7.65, "b": 4.412, "c": 7.815, "beta": 90.03}, "sites": [["Ba", "2m", 0.3375, 0, 0.2501], ["Ba", "2n", 0.1704, 0.5, 0.7427], ["Se", "1a", 0, 0, 0], ["S", "1c", 0, 0, 0.5], ["S", "1e", 0.5, 0.5, 0], ["S", "1h", 0.5, 0.5, 0.5]], "relaxed_in": "r²SCAN+rVV10", "starting_structure": "a calculated one from the Open Quantum Materials Database"}, "ground_state": {"method": "r²SCAN+rVV10", "program": "dft", "energy_above_hull_meV_per_atom": 71, "magnetic_order": "none"}, "notes_on_the_results": {"notes": ["By Löwdin's projections, S1's p orbital along the axis of Vzz holds 1.61 electrons, and the two across it 1.61 each on average; S2's p orbital along the axis of Vzz holds 1.60 electrons, and the two across it 1.62 each on average; S3's p orbital along the axis of Vzz holds 1.60 electrons, and the two across it 1.61 each on average. These counts move charge from anions to cations, so they compare only between sites with like neighbours, and to about 0.03 electron. In our tests an imbalance of under 0.2 electron followed the gradient poorly.", "The remaining notes are on the crystal's structure and ground state.", "Another structure of this formula, one from Alexandria in space group Cmmm, lies 66 meV per atom below the crystal."]}, "run_times": {"this_property": ["r²SCAN+rVV10 single point with electric field gradients (8 atoms, 168 k-points): 21 s on 4 vCPUs (AMD EPYC).", "r²SCAN+rVV10 single point (8 atoms, 168 k-points): 27 s on 4 vCPUs (AMD EPYC).", "Together these used 3.2 vCPU-minutes."]}}